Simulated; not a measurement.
{"formula": "Li5ThP3", "space_group": "Cmcm", "property": "relaxed structure and formation energy", "method": {"name": "r²SCAN", "program": "our DFT code", "known_error": "On compounds other than oxides and halides in our tests, it missed measured formation enthalpies by 0.06 eV per atom and volumes by 1.6% on average. Its competing phases and elements may have used any of our builds. Put on one zero, their energies agreed within 0.13 meV per atom in nine of ten, but about one magnetic run in fifty ended in another state."}, "notes": ["A learned potential took the relaxation's first steps, and DFT finished it. No distortion of lower symmetry was looked for, except any that an order of spins or orbitals brings, so the crystal may be unstable against one.", "The values with spin–orbit coupling rest on a further run, with no atom moved. All the others leave it out. In our tests on ThN and ThTe, the coupling raised the formation energy by 0.01 eV per atom in our DFT code, but by 0.06 and 0.03 in VASP.", "The hull is built from a list of measured and predicted phases of these elements, in the same method. Most of those were relaxed by a learned potential and then loosely by DFT, which in a few left the potential's cell as it was.", "In our tests the cohesive energies of Th to Cm missed by up to 1 eV per atom.", "A label such as Li1 counts that element's sites, in the structure's order.", "The formation energy is relative to bcc Li, fcc Th and black P (measured enthalpies usually start from red P or else from white P, which lies higher).", "Our list of phases has no other structure of this formula, so none was compared.", "Thorium has no stable isotope, so this crystal is radioactive."], "caution": "Some of these results are doubtful; see the notes after them.", "values": {"formation_energy_eV_per_atom": -0.989, "energy_above_hull_meV_per_atom": 50, "cohesive_energy_eV_per_atom": 3.65, "band_gap_eV": 0.51, "gap_is_direct": false, "least_direct_gap_eV": 0.56, "density_g_per_cm3": 4.0, "volume_Å3_per_atom": 16.6, "magnetic_order": "none", "formation_energy_with_spin_orbit_eV_per_atom": -0.989, "band_gap_with_spin_orbit_eV": 0.51, "least_direct_gap_with_spin_orbit_eV": 0.57, "dimensions_of_bonding": 3, "is_polar": false, "nearest_neighbours_Å": {"Li–P": 2.46, "Li–Li": 2.56, "Th–P": 2.94}, "neighbours": {"Li1": "6 Li (2 at 2.58 and 4 at 2.64 Å) and 4 P at 2.72 Å", "Li2": "4 P (1 at 2.46, 1 at 2.47 and 2 at 2.55 Å), 5 Li (1 at 2.58, 2 at 2.72 and 2 at 2.85 Å) and 3 Th (1 at 3.38 and 2 at 3.43 Å) [LiP₄ tetrahedron, angles 100 to 114°]", "Li3": "4 P (1 at 2.54, 2 at 2.55 and 1 at 2.62 Å) and 3 Li (1 at 2.56 and 2 at 2.64 Å) [LiP₄, with angles of 94, 101, 110 and 121°]", "Th": "6 P (4 at 2.94 and 2 at 3.04 Å) and 6 Li (2 at 3.38 and 4 at 3.43 Å) [ThP₆ trigonal prism]", "P1": "6 Li (2 at 2.47 and 4 at 2.55 Å) and 2 Th at 3.04 Å", "P2": "7 Li at 2.46 to 2.72 Å and 2 Th at 2.94 Å"}, "shortest_distances_of_other_pairs_Å": {"Th–Th": 3.93}, "lowest_mixture_of_other_formulas": [{"formula": "Li2ThP2", "space_group": "P-3m1", "share_of_atoms": 0.556, "formation_energy_eV_per_atom": -1.23, "structure_is_by_analogy": true}, {"formula": "Li3P", "space_group": "P6_3/mmc", "share_of_atoms": 0.444, "formation_energy_eV_per_atom": -0.799, "structure_is_from": "the Materials Project"}], "energy_above_that_mixture_meV_per_atom": 50}, "structure": {"cell": {"a": 3.925, "b": 13.285, "c": 11.463}, "sites": [["Li", "4a", 0, 0, 0], ["Li", "8f", 0, 0.1905, 0.045], ["Li", "8f", 0, 0.4427, 0.6383], ["Th", "4c", 0, 0.807, 0.25], ["P", "4c", 0, 0.1327, 0.25], ["P", "8f", 0, 0.374, 0.0757]], "relaxed_in": "r²SCAN", "before_relaxation": {"source": "a calculated one from the Alexandria database", "space_group": "Cmcm", "cell": {"a": 3.926, "b": 13.278, "c": 11.474}, "sites": [["Li", "4a", 0, 0, 0], ["Li", "8f", 0, 0.1905, 0.0446], ["Li", "8f", 0, 0.4421, 0.6384], ["Th", "4c", 0, 0.8075, 0.25], ["P", "4c", 0, 0.1337, 0.25], ["P", "8f", 0, 0.3744, 0.076]]}}, "notes_on_the_results": {"notes": ["With a gap as narrow as this crystal's, r²SCAN can put the wrong valley lowest, as it does in Ge.", "Through its 4 P, Li1 shares edges with 8 Li and 2 Th, and corners with 8 Li (Li–P–Li 124 to 126°) and 4 Th. Through its 4 P, Li2 shares edges with 5 Li and 3 Th, and corners with 13 Li (Li–P–Li 101 to 172°) and 2 Th. Through its 4 P, Li3 shares edges with 6 Li and 1 Th, and corners with 10 Li (Li–P–Li 101 to 172°) and 6 Th. Through its 6 P, Th shares faces with 2 Th, edges with 10 Li, and corners with 20 Li.", "No moments survive from a start with parallel spins.", "The band gap is indirect, from a point near k = (0, 0.26, 0) to the zone-boundary point k = (0, 1, 0). The least direct gap lies at a point near k = (0, 0.78, 0). Here k is in the reciprocal axes of the conventional cell.", "At its size, the gap in r²SCAN is typically 20 to 40% too narrow, by our tests, and can be under half the real one."]}, "run_times": {"relaxation_and_ground_state": ["The learned potential PET-MAD, first guess at the structure, which DFT may not use (18 atoms): 8 s on 4 vCPUs (AMD EPYC).", "Our DFT code, r²SCAN single point, 3 runs (18 atoms): from 12 s (81 k-points) to 23 s (180 k-points) on 4 vCPUs (Intel Xeon), summing to 55 s.", "Our DFT code, r²SCAN single point (18 atoms, 192 k-points): 12 s on 16 vCPUs (Intel Xeon).", "Our DFT code, r²SCAN relaxation (18 atoms, 80 k-points, 5 steps): 10 s on 16 vCPUs (Intel Xeon).", "Our DFT code, r²SCAN single point with band energies (18 atoms, 80 k-points, bands at 100 k-points): 16 s on 16 vCPUs (Intel Xeon).", "Our DFT code, r²SCAN single point with band energies (18 atoms, 80 k-points, bands at 18 k-points): 18 s on 4 vCPUs (Intel Xeon).", "Our DFT code, r²SCAN+SOC single point with band energies (18 atoms, 81 k-points, bands at 12 k-points): 18 s on 16 vCPUs (Intel Xeon).", "Together these used 20 vCPU-minutes."]}}